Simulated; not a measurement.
{"material": "HfSn on InP(001)", "family": "metallic compounds on III–V and II–VI semiconductors", "design": {"semiconductor": "InP", "face": "(001)", "contact": "HfSn"}, "name": "HfSn on InP(001)", "semiconductor": "InP", "semiconductor_face": "(001)", "contact": "HfSn", "contact_structure": "relaxed from COD 2310242", "contact_space_group": "P2_13", "spin": "none, so any magnetic order is left out", "terminating_element": null, "segregated_element": null, "method": "Periodic cells of alternating semiconductor and contact, each with two interfaces and its own orientation of the contact, which takes the strain. The learned potential PET-MAD chose each cell's endings and arrangement. Our DFT code then relaxed all but the semiconductor's middle in r²SCAN (PAW, 480 eV). That build's own runs of the bulk crystals set its energies and levels against tables of the crystals' lattices, energies of formation and HSE06 band edges. Those tables and the comparison with measurements were made beforehand, with older builds of our DFT code. The potential searched cell 2 twice, on slabs with 6 and with 12 Å of the contact, and the first structure was kept unless the second was over 0.02 J/m² lower by that potential. A barrier joins r²SCAN's Fermi level to the bulk's HSE06 band edges through the electrostatic potential in that middle, with spin–orbit coupling in the valence edge. It and the interface energy are means of the cell's two interfaces. The interface energy is against the bulk semiconductor and the strained contact, whose strain energy is the learned potential's, at the chemical potentials given, which are in the middle of any range that is left free, and against the pure element for any added atoms. That with no reservoir has each cell at the potentials that favour it least, of those that the two crystals allow. A relaxation has settled once its forces are under 0.12 eV/Å and the next step promises under 0.03 eV, or once they are under 0.35 eV/Å and two steps have gained under 0.03 eV.", "check_against_measurements": {"summary": "This method failed its comparison with measurements on such contacts. Against 47 published barriers of cleanly laid contacts on III–V crystals, nearly all pure metals and two on an antimony-covered face, it was 0.30 eV off (root mean square), and 0.19 eV too low on average. The difference between two contacts on one crystal was 0.22 eV off, which is worse than the 0.17 eV of predicting none, though the difference between two semiconductors under one metal did beat that. These compounds, the ordered alloys and interface energies are unchecked. So these values are this method's, and aren't known to be a real contact's.", "properties": {}}, "notes": ["every interface is clean and at 0 K; the search lets the outer 3 to 4 Å of each crystal mix, which for a reactive metal can take up most or all of the contact, as that may be only 11 Å thick", "the search is short and can miss the lowest arrangement, and the barriers have no image lowering or band bending", "the k-mesh is shifted to leave out the zone's centre, so states at a band's very edge aren't sampled; a negative barrier means that the Fermi level lies in the band, and its size is rough", "VASP supplied the band edges' small steps from the k-mesh to the true extrema, and the spin–orbit shift"], "caution": "Some of these results are doubtful; see the notes after them.", "electron_barrier_eV": 0.32, "hole_barrier_eV": 1.02, "hse06_band_gap_eV": 1.34, "interface_energy_J_per_m2": 0.15, "interface_energy_with_no_reservoir_J_per_m2": 0.52, "values_are": "means over the cells", "cells_without_a_result": 0, "barrier_standard_error_eV": 0.1, "barrier_standard_error_is": "from these cells' scatter", "chemical_potentials_against_the_elements_eV": {"In": -0.38, "P": -0.38, "Hf": -0.36, "Sn": -0.36}, "cells": [{"contact_face": "(201)", "contact_strains_percent": [4.6, -6.4], "area_angstrom2": 69.7, "formula": "Hf25In32P37Sn21", "electron_barrier_eV": 0.43, "hole_barrier_eV": 0.9, "interface_energy_J_per_m2": 0.09, "k_mesh": [4, 2, 1], "largest_force_eV_per_angstrom": 0.071, "relaxation_settled": true, "thickest_mixed_layer_angstrom": 2.1, "contact_atoms": 46, "contact_atoms_over_3.6_angstrom_from_the_semiconductors": 22, "structure_from_the_learned_potential": {"lattice_angstrom": [[-4.174, 4.174, 0.0], [-8.349, -8.349, 0.0], [-2.052, 0.436, 39.841]], "species": ["Sn", "Hf", "Sn", "Sn", "Hf", "Hf", "Sn", "Hf", "P", "Sn", "Hf", "P", "Sn", "Hf", "Hf", "Sn", "Hf", "P", "P", "P", "In", "In", "In", "In", "P", "P", "P", "P", "In", "In", "In", "In", "P", "P", "P", "P", "In", "In", "In", "In", "P", "P", "P", "P", "In", "In", "In", "In", "P", "P", "P", "P", "In", "In", "In", "In", "P", "P", "P", "P", "In", "In", "In", "In", "P", "P", "P", "P", "In", "In", "In", "In", "P", "P", "P", "P", "In", "In", "In", "In", "P", "Hf", "P", "Hf", "Hf", "Hf", "P", "Hf", "Sn", "P", "Sn", "Hf", "Sn", "Hf", "Sn", "Sn", "Hf", "Hf", "Sn", "Hf", "Sn", "Hf", "Sn", "Sn", "Hf", "Sn", "Hf", "Hf", "Sn", "Hf", "Sn", "Sn", "Hf", "Sn", "Hf"], "cartesian_positions_angstrom": [[-3.749, -1.612, -16.956], [-5.56, -3.77, -16.684], [-0.988, -0.435, -16.686], [-9.424, -5.499, -16.665], [-10.968, -2.676, -16.562], [-6.397, -0.141, -16.334], [-8.198, -2.374, -15.892], [-3.487, 1.173, -15.944], [-11.434, -4.733, -14.875], [-6.958, -4.829, -14.257], [-9.06, -7.028, -14.134], [-5.197, 0.48, -14.085], [-3.97, -3.301, -14.064], [-6.479, -1.823, -13.553], [-9.712, -3.49, -13.364], [-2.766, -0.662, -13.08], [-3.782, 2.42, -12.783], [-8.6, -1.424, -12.233], [-9.593, -5.653, -12.014], [-7.81, -7.558, -11.945], [-6.073, -2.049, -10.669], [-5.704, 2.135, -10.422], [-10.378, -2.156, -10.285], [-2.62, 2.068, -9.963], [-6.308, -4.12, -9.006], [-6.264, -0.015, -9.011], [-2.09, -0.096, -8.79], [-10.427, -4.144, -8.672], [-8.28, -4.16, -7.35], [-4.173, -4.175, -7.508], [-4.25, -0.066, -7.399], [-0.042, 0.039, -7.279], [-8.337, -2.042, -5.931], [-4.19, -2.144, -5.924], [-4.178, 2.047, -5.91], [-8.343, -6.22, -5.859], [-10.436, -2.087, -4.428], [-6.262, -2.087, -4.428], [-2.087, -2.087, -4.428], [-2.087, 2.087, -4.428], [-6.262, -4.174, -2.952], [-6.262, 0.0, -2.952], [-2.087, 0.0, -2.952], [-10.436, -4.174, -2.952], [-8.349, -4.174, -1.476], [-4.174, -4.174, -1.476], [-4.174, 0.0, -1.476], [0.0, 0.0, -1.476], [-8.349, -2.087, 0.0], [-4.174, -2.087, 0.0], [-4.174, 2.087, 0.0], [-8.349, -6.262, 0.0], [-6.262, -6.262, 1.476], [-6.262, -2.087, 1.476], [-2.087, -2.087, 1.476], [-2.087, 2.087, 1.476], [-6.262, -4.174, 2.952], [-6.262, 0.0, 2.952], [-2.087, 0.0, 2.952], [-10.436, -4.174, 2.952], [-8.349, -4.174, 4.428], [-4.174, -4.174, 4.428], [-4.174, 0.0, 4.428], [0.0, 0.0, 4.428], [-8.398, -2.098, 5.893], [-4.193, -2.096, 5.935], [-4.079, 2.077, 5.915], [-8.359, -6.237, 5.888], [-6.311, -6.174, 7.376], [-6.344, -2.166, 7.387], [-2.013, -2.122, 7.318], [-2.004, 2.063, 7.472], [-10.592, -4.1, 8.795], [-6.331, -0.043, 8.776], [-1.967, -0.09, 8.88], [-6.279, -4.157, 9.052], [-4.181, -0.673, 9.941], [-4.139, 4.028, 10.553], [-3.956, -3.668, 10.552], [-9.271, -2.878, 10.598], [-8.907, -5.961, 11.468], [-6.883, -4.433, 11.545], [-4.529, 1.12, 11.781], [-2.582, 2.177, 13.014], [-4.062, -1.13, 12.946], [-8.656, -1.673, 13.148], [-9.202, -4.204, 13.244], [-7.399, -7.122, 13.279], [-6.639, 0.596, 13.295], [-6.121, -2.725, 13.249], [-1.25, -0.588, 13.691], [-7.182, -4.357, 14.993], [-3.896, 0.554, 15.408], [-5.985, -1.434, 15.429], [-9.25, -6.482, 15.611], [-9.868, -2.777, 15.755], [-3.568, 3.343, 15.99], [-2.427, -2.046, 15.961], [-4.427, -4.146, 15.966], [-9.385, -4.784, 18.018], [-7.249, -2.903, 17.698], [-2.27, 0.566, 17.969], [-4.354, -1.677, 18.198], [-4.928, 2.178, 18.384], [-6.919, -0.086, 18.429], [-7.771, -7.466, 18.636], [-5.748, -5.432, 18.466], [-4.48, 0.153, 20.492], [-2.393, 2.21, 20.388], [-5.615, -3.022, 20.516], [-7.903, -5.003, 20.721], [-8.108, -1.321, 20.836], [-10.34, -3.276, 21.189], [-2.819, -2.512, 21.21], [-0.883, -0.339, 21.0]]}, "structure_relaxed_in_r2scan": {"lattice_angstrom": [[-4.174, 4.174, 0.0], [-8.349, -8.349, 0.0], [-2.072, 0.424, 39.874]], "species": ["Sn", "Hf", "Sn", "Sn", "Hf", "Hf", "Sn", "Hf", "P", "Sn", "Hf", "P", "Sn", "Hf", "Hf", "Sn", "Hf", "P", "P", "P", "In", "In", "In", "In", "P", "P", "P", "P", "In", "In", "In", "In", "P", "P", "P", "P", "In", "In", "In", "In", "P", "P", "P", "P", "In", "In", "In", "In", "P", "P", "P", "P", "In", "In", "In", "In", "P", "P", "P", "P", "In", "In", "In", "In", "P", "P", "P", "P", "In", "In", "In", "In", "P", "P", "P", "P", "In", "In", "In", "In", "P", "Hf", "P", "Hf", "Hf", "Hf", "P", "Hf", "Sn", "P", "Sn", "Hf", "Sn", "Hf", "Sn", "Sn", "Hf", "Hf", "Sn", "Hf", "Sn", "Hf", "Sn", "Sn", "Hf", "Sn", "Hf", "Hf", "Sn", "Hf", "Sn", "Sn", "Hf", "Sn", "Hf"], "cartesian_positions_angstrom": [[-3.719, -1.648, -16.951], [-5.594, -3.775, -16.706], [-0.88, -0.342, -16.774], [-9.427, -5.458, -16.673], [-10.941, -2.615, -16.631], [-6.391, -0.159, -16.299], [-8.218, -2.372, -15.92], [-3.452, 1.084, -15.927], [-11.439, -4.824, -14.912], [-7.02, -4.837, -14.261], [-9.064, -7.073, -14.184], [-5.16, 0.494, -14.054], [-4.022, -3.276, -14.125], [-6.538, -1.794, -13.498], [-9.762, -3.53, -13.425], [-2.672, -0.786, -13.2], [-3.76, 2.418, -12.772], [-8.665, -1.47, -12.247], [-9.524, -5.682, -12.035], [-7.856, -7.524, -11.952], [-6.116, -2.082, -10.621], [-5.698, 2.168, -10.432], [-10.395, -2.141, -10.295], [-2.601, 2.089, -9.974], [-6.301, -4.125, -8.978], [-6.252, 0.008, -9.018], [-2.088, -0.071, -8.783], [-10.423, -4.13, -8.685], [-8.282, -4.149, -7.339], [-4.155, -4.166, -7.502], [-4.249, -0.062, -7.396], [-0.033, 0.055, -7.281], [-8.338, -2.034, -5.925], [-4.189, -2.134, -5.918], [-4.177, 2.058, -5.913], [-8.345, -6.213, -5.855], [-10.436, -2.087, -4.428], [-6.262, -2.087, -4.428], [-2.087, -2.087, -4.428], [-2.087, 2.087, -4.428], [-6.262, -4.174, -2.952], [-6.262, 0.0, -2.952], [-2.087, 0.0, -2.952], [-10.436, -4.174, -2.952], [-8.349, -4.174, -1.476], [-4.174, -4.174, -1.476], [-4.174, 0.0, -1.476], [0.0, 0.0, -1.476], [-8.349, -2.087, 0.0], [-4.174, -2.087, 0.0], [-4.174, 2.087, 0.0], [-8.349, -6.262, 0.0], [-6.262, -6.262, 1.476], [-6.262, -2.087, 1.476], [-2.087, -2.087, 1.476], [-2.087, 2.087, 1.476], [-6.262, -4.174, 2.952], [-6.262, 0.0, 2.952], [-2.087, 0.0, 2.952], [-10.436, -4.174, 2.952], [-8.349, -4.174, 4.428], [-4.174, -4.174, 4.428], [-4.174, 0.0, 4.428], [0.0, 0.0, 4.428], [-8.392, -2.094, 5.894], [-4.192, -2.09, 5.934], [-4.077, 2.077, 5.913], [-8.366, -6.236, 5.879], [-6.318, -6.154, 7.36], [-6.34, -2.138, 7.393], [-2.01, -2.122, 7.322], [-1.998, 2.076, 7.474], [-10.571, -4.07, 8.781], [-6.34, -0.029, 8.809], [-1.928, -0.083, 8.882], [-6.278, -4.138, 9.043], [-4.15, -0.635, 9.94], [-4.082, 3.974, 10.567], [-4.007, -3.596, 10.555], [-9.243, -2.805, 10.542], [-8.94, -5.966, 11.46], [-6.908, -4.417, 11.55], [-4.595, 1.121, 11.816], [-2.639, 2.188, 13.008], [-4.087, -1.134, 12.918], [-8.713, -1.745, 13.165], [-9.215, -4.254, 13.177], [-7.398, -7.126, 13.264], [-6.686, 0.547, 13.285], [-6.134, -2.706, 13.201], [-1.293, -0.571, 13.722], [-7.164, -4.354, 14.931], [-3.872, 0.534, 15.425], [-6.021, -1.426, 15.424], [-9.258, -6.429, 15.559], [-9.901, -2.847, 15.786], [-3.62, 3.319, 16.044], [-2.437, -2.094, 15.949], [-4.481, -4.157, 16.005], [-9.31, -4.829, 18.026], [-7.233, -2.906, 17.66], [-2.145, 0.524, 17.936], [-4.348, -1.532, 18.123], [-4.919, 2.028, 18.355], [-7.019, -0.079, 18.474], [-7.716, -7.528, 18.647], [-5.74, -5.448, 18.489], [-4.511, 0.122, 20.515], [-2.319, 2.152, 20.392], [-5.618, -2.928, 20.458], [-7.783, -5.033, 20.749], [-8.184, -1.302, 20.915], [-10.305, -3.383, 21.189], [-2.85, -2.534, 21.313], [-0.863, -0.423, 20.958]]}}, {"contact_face": "(100)", "contact_strains_percent": [4.6, 4.6], "area_angstrom2": 69.7, "formula": "Hf29In32P37Sn25", "electron_barrier_eV": 0.45, "hole_barrier_eV": 0.89, "interface_energy_J_per_m2": 0.11, "k_mesh": [4, 4, 1], "largest_force_eV_per_angstrom": 0.069, "relaxation_settled": true, "thickest_mixed_layer_angstrom": 2.9, "contact_atoms": 54, "contact_atoms_over_3.6_angstrom_from_the_semiconductors": 32, "structure_from_the_learned_potential": {"lattice_angstrom": [[8.349, -0.0, 0.0], [-0.0, 8.349, 0.0], [-0.102, 1.511, 42.325]], "species": ["Hf", "Sn", "Sn", "Hf", "Hf", "Hf", "Sn", "Sn", "P", "Sn", "Sn", "Hf", "Hf", "Hf", "Hf", "P", "P", "P", "In", "Hf", "In", "In", "In", "P", "P", "P", "P", "In", "In", "In", "In", "P", "P", "P", "P", "In", "In", "In", "In", "P", "P", "P", "P", "In", "In", "In", "In", "P", "P", "P", "P", "In", "In", "In", "In", "P", "P", "P", "P", "In", "In", "In", "In", "P", "P", "P", "P", "In", "In", "In", "In", "P", "P", "P", "P", "In", "In", "In", "In", "P", "P", "P", "P", "Hf", "Hf", "Hf", "Hf", "Sn", "Sn", "P", "Sn", "Hf", "Sn", "Sn", "Hf", "Hf", "Sn", "Sn", "Hf", "Hf", "Hf", "Sn", "Sn", "Hf", "Hf", "Sn", "Sn", "Sn", "Sn", "Hf", "Hf", "Sn", "Sn", "Hf", "Hf", "Hf", "Hf", "Sn", "Sn", "Hf", "Hf", "Sn", "Sn"], "cartesian_positions_angstrom": [[5.748, 1.286, -15.837], [3.667, 7.505, -15.782], [0.272, 0.14, -15.796], [2.485, 2.108, -15.72], [1.435, 5.619, -15.762], [6.546, 6.415, -15.682], [7.728, 3.486, -15.55], [4.557, 4.254, -15.513], [6.099, 7.991, -13.642], [2.005, 3.957, -13.454], [2.081, 0.008, -13.321], [7.743, 1.673, -13.172], [4.414, 1.775, -13.114], [4.232, 6.172, -13.028], [8.211, 6.361, -12.818], [0.025, 3.814, -11.8], [3.932, 3.884, -11.713], [0.314, 0.253, -11.358], [4.012, 8.171, -10.811], [1.937, 2.262, -10.724], [6.185, 2.056, -10.526], [6.308, 6.078, -10.5], [1.806, 6.142, -10.408], [2.2, 0.309, -8.874], [6.265, 8.267, -8.906], [6.182, 4.08, -8.893], [1.989, 4.081, -8.868], [4.101, 4.18, -7.42], [4.226, 8.395, -7.309], [-0.08, 4.127, -7.394], [0.018, 8.317, -7.432], [4.17, 6.256, -5.913], [4.183, 2.14, -5.872], [0.002, 6.236, -5.935], [-0.002, 2.046, -5.914], [6.262, 2.087, -4.428], [6.262, 6.262, -4.428], [2.087, 2.087, -4.428], [2.087, 6.262, -4.428], [6.262, 4.174, -2.952], [6.262, 0.0, -2.952], [2.087, 4.174, -2.952], [2.087, 0.0, -2.952], [-0.0, 8.349, -1.476], [0.0, 4.174, -1.476], [4.174, 8.349, -1.476], [4.174, 4.174, -1.476], [0.0, 2.087, 0.0], [0.0, 6.262, 0.0], [4.174, 2.087, 0.0], [4.174, 6.262, 0.0], [2.087, 6.262, 1.476], [2.087, 2.087, 1.476], [6.262, 6.262, 1.476], [6.262, 2.087, 1.476], [2.087, 0.0, 2.952], [2.087, 4.174, 2.952], [6.262, 0.0, 2.952], [6.262, 4.174, 2.952], [4.174, 4.174, 4.428], [4.174, 8.349, 4.428], [0.0, 4.174, 4.428], [0.0, -0.0, 4.428], [4.168, 6.262, 5.913], [4.168, 2.087, 5.92], [0.007, 6.26, 5.892], [0.008, 2.085, 5.894], [6.277, 2.088, 7.373], [6.273, 6.261, 7.364], [2.071, 2.086, 7.402], [2.074, 6.263, 7.395], [6.311, 8.343, 8.837], [6.278, 4.179, 8.843], [2.038, 4.178, 8.882], [2.063, 8.343, 8.888], [4.212, 8.305, 10.274], [4.173, 4.15, 10.288], [8.309, 4.243, 10.416], [8.333, 0.047, 10.42], [4.258, 6.218, 11.782], [4.254, 2.037, 11.781], [8.317, 2.146, 11.971], [8.304, 6.312, 12.058], [2.27, 2.308, 13.436], [2.321, 6.33, 13.493], [6.128, 2.538, 13.553], [6.05, 5.934, 13.677], [4.43, 0.1, 14.22], [0.217, 0.104, 14.22], [3.998, 4.136, 14.259], [0.232, 4.367, 14.264], [4.02, 2.19, 16.263], [2.446, 7.865, 16.377], [0.99, 2.229, 16.359], [6.686, 0.688, 16.279], [2.584, 4.838, 16.334], [6.558, 3.761, 16.407], [5.19, 6.462, 16.574], [8.203, 6.305, 16.484], [2.27, 1.748, 19.028], [6.48, 5.928, 19.168], [4.293, 3.906, 18.807], [0.095, 8.1, 18.837], [7.419, 2.647, 18.966], [3.214, 6.826, 19.015], [1.037, 4.822, 18.958], [5.167, 0.701, 18.892], [2.026, 8.068, 21.548], [6.18, 3.905, 21.501], [3.157, 4.996, 21.473], [7.324, 0.819, 21.443], [1.061, 2.92, 21.56], [5.214, 7.105, 21.598], [4.11, 1.808, 21.543], [8.312, 5.95, 21.602], [2.181, 1.662, 24.135], [6.368, 5.826, 24.187], [4.214, 3.819, 24.044], [0.028, 7.99, 24.021], [7.417, 2.764, 23.964], [3.285, 6.867, 24.099], [1.124, 4.888, 24.179], [5.336, 0.688, 24.067]]}, "structure_relaxed_in_r2scan": {"lattice_angstrom": [[8.349, 0.0, 0.0], [0.0, 8.349, 0.0], [-0.088, 1.381, 42.401]], "species": ["Hf", "Sn", "Sn", "Hf", "Hf", "Hf", "Sn", "Sn", "P", "Sn", "Sn", "Hf", "Hf", "Hf", "Hf", "P", "P", "P", "In", "Hf", "In", "In", "In", "P", "P", "P", "P", "In", "In", "In", "In", "P", "P", "P", "P", "In", "In", "In", "In", "P", "P", "P", "P", "In", "In", "In", "In", "P", "P", "P", "P", "In", "In", "In", "In", "P", "P", "P", "P", "In", "In", "In", "In", "P", "P", "P", "P", "In", "In", "In", "In", "P", "P", "P", "P", "In", "In", "In", "In", "P", "P", "P", "P", "Hf", "Hf", "Hf", "Hf", "Sn", "Sn", "P", "Sn", "Hf", "Sn", "Sn", "Hf", "Hf", "Sn", "Sn", "Hf", "Hf", "Hf", "Sn", "Sn", "Hf", "Hf", "Sn", "Sn", "Sn", "Sn", "Hf", "Hf", "Sn", "Sn", "Hf", "Hf", "Hf", "Hf", "Sn", "Sn", "Hf", "Hf", "Sn", "Sn"], "cartesian_positions_angstrom": [[5.802, 1.353, -15.846], [3.694, 7.557, -15.828], [0.27, 0.21, -15.845], [2.521, 2.137, -15.748], [1.435, 5.704, -15.76], [6.519, 6.49, -15.752], [7.647, 3.66, -15.465], [4.567, 4.291, -15.504], [6.08, 7.932, -13.641], [1.994, 3.954, -13.51], [2.072, 0.053, -13.339], [7.689, 1.667, -13.222], [4.417, 1.739, -13.094], [4.114, 6.195, -13.047], [8.254, 6.373, -12.784], [0.047, 3.786, -11.835], [3.892, 3.889, -11.767], [0.303, 0.274, -11.402], [4.048, 8.183, -10.804], [1.946, 2.265, -10.731], [6.177, 2.043, -10.53], [6.285, 6.104, -10.506], [1.816, 6.14, -10.376], [2.186, 0.281, -8.907], [6.281, 8.278, -8.88], [6.184, 4.078, -8.913], [2.011, 4.053, -8.851], [4.118, 4.17, -7.419], [4.217, 8.388, -7.316], [-0.078, 4.118, -7.407], [0.033, 8.311, -7.408], [4.17, 6.252, -5.914], [4.18, 2.128, -5.873], [0.003, 6.223, -5.928], [-0.004, 2.047, -5.908], [6.262, 2.087, -4.428], [6.262, 6.262, -4.428], [2.087, 2.087, -4.428], [2.087, 6.262, -4.428], [6.262, 4.174, -2.952], [6.262, 0.0, -2.952], [2.087, 4.174, -2.952], [2.087, 0.0, -2.952], [0.0, 8.349, -1.476], [0.0, 4.174, -1.476], [4.174, 8.349, -1.476], [4.174, 4.174, -1.476], [0.0, 2.087, 0.0], [0.0, 6.262, 0.0], [4.174, 2.087, 0.0], [4.174, 6.262, 0.0], [2.087, 6.262, 1.476], [2.087, 2.087, 1.476], [6.262, 6.262, 1.476], [6.262, 2.087, 1.476], [2.087, 0.0, 2.952], [2.087, 4.174, 2.952], [6.262, 0.0, 2.952], [6.262, 4.174, 2.952], [4.174, 4.174, 4.428], [4.174, 8.349, 4.428], [0.0, 4.174, 4.428], [0.0, 0.0, 4.428], [4.165, 6.266, 5.91], [4.164, 2.092, 5.913], [0.008, 6.264, 5.893], [0.009, 2.09, 5.898], [6.271, 2.102, 7.364], [6.272, 6.277, 7.358], [2.077, 2.101, 7.403], [2.076, 6.278, 7.393], [6.296, 8.363, 8.829], [6.281, 4.196, 8.83], [2.043, 4.199, 8.881], [2.063, 8.362, 8.88], [4.203, 8.346, 10.275], [4.183, 4.191, 10.28], [8.307, 4.267, 10.401], [8.326, 0.057, 10.395], [4.248, 6.267, 11.79], [4.225, 2.081, 11.755], [8.283, 2.164, 11.952], [8.276, 6.348, 12.001], [2.231, 2.37, 13.394], [2.259, 6.314, 13.466], [6.116, 2.535, 13.552], [6.018, 6.033, 13.706], [4.272, 0.156, 14.232], [0.164, 0.091, 14.16], [3.957, 4.165, 14.236], [0.149, 4.42, 14.263], [4.017, 2.269, 16.223], [2.468, 7.953, 16.548], [0.977, 2.28, 16.352], [6.65, 0.698, 16.195], [2.633, 4.903, 16.392], [6.534, 3.822, 16.498], [5.21, 6.51, 16.648], [8.273, 6.37, 16.452], [2.236, 1.668, 19.053], [6.492, 5.798, 19.198], [4.234, 3.843, 18.866], [-0.011, 8.079, 18.834], [7.422, 2.61, 19.006], [3.262, 6.768, 19.124], [1.029, 4.835, 18.956], [5.144, 0.712, 18.826], [2.042, 8.01, 21.586], [6.212, 3.834, 21.545], [3.143, 4.938, 21.551], [7.302, 0.778, 21.453], [1.076, 2.845, 21.59], [5.25, 7.005, 21.649], [4.135, 1.749, 21.536], [8.33, 5.892, 21.646], [2.178, 1.61, 24.187], [6.411, 5.748, 24.259], [4.248, 3.756, 24.111], [0.048, 7.936, 24.04], [7.482, 2.682, 23.987], [3.332, 6.805, 24.158], [1.143, 4.844, 24.26], [5.356, 0.644, 24.063]]}}, {"contact_face": "(210)", "contact_strains_percent": [4.6, -6.4], "area_angstrom2": 69.7, "formula": "Hf23In32P37Sn17", "electron_barrier_eV": 0.04, "hole_barrier_eV": 1.3, "interface_energy_J_per_m2": 0.2, "rough_electron_barriers_at_the_semiconductors_upper_and_lower_faces_from_the_field_in_its_middle_eV": [0.18, -0.11], "k_mesh": [4, 2, 1], "largest_force_eV_per_angstrom": 0.046, "relaxation_settled": true, "thickest_mixed_layer_angstrom": 2.1, "contact_atoms": 40, "contact_atoms_over_3.6_angstrom_from_the_semiconductors": 18, "structure_from_the_learned_potential": {"lattice_angstrom": [[4.174, 4.174, 0.0], [-8.349, 8.349, 0.0], [1.972, 2.048, 37.429]], "species": ["Sn", "Sn", "Sn", "Sn", "Hf", "Hf", "Hf", "P", "Hf", "Hf", "P", "P", "P", "P", "Sn", "Hf", "In", "In", "In", "In", "P", "P", "P", "P", "In", "In", "In", "In", "P", "P", "P", "P", "In", "In", "In", "In", "P", "P", "P", "P", "In", "In", "In", "In", "P", "P", "P", "P", "In", "In", "In", "In", "P", "P", "P", "P", "In", "In", "In", "In", "P", "P", "P", "P", "In", "In", "In", "In", "P", "P", "P", "P", "In", "In", "In", "In", "Hf", "P", "P", "Hf", "P", "Hf", "P", "Hf", "Hf", "Hf", "Sn", "Sn", "Sn", "Sn", "Hf", "Hf", "Hf", "Hf", "Sn", "Sn", "Sn", "Sn", "Hf", "Hf", "Hf", "Hf", "Sn", "Sn", "Sn", "Sn", "Hf", "Hf", "Hf"], "cartesian_positions_angstrom": [[-5.152, 10.866, -15.781], [-4.518, 7.969, -15.51], [-2.392, 3.493, -15.419], [0.454, 2.846, -14.501], [-0.288, 5.672, -14.505], [-2.572, 10.343, -14.208], [-3.476, 5.72, -13.907], [-1.732, 7.836, -13.811], [3.223, 4.303, -13.492], [-5.945, 9.268, -13.277], [-5.104, 6.998, -12.276], [0.867, 5.171, -12.287], [-4.16, 10.633, -12.02], [0.258, 1.725, -11.915], [0.14, 7.707, -11.906], [-2.993, 8.271, -11.657], [-1.746, 5.411, -11.332], [-6.162, 10.374, -10.248], [-1.774, 1.869, -10.297], [-6.33, 6.531, -10.039], [-2.226, 8.304, -9.089], [-1.986, 4.101, -9.056], [2.129, 4.066, -8.779], [-6.26, 8.488, -8.575], [4.131, 4.179, -7.214], [-0.045, 4.195, -7.396], [-0.02, 8.333, -7.62], [-4.056, 8.339, -7.31], [-0.014, 2.141, -5.884], [-0.002, 6.314, -5.992], [-4.163, 6.179, -5.977], [-4.162, 10.41, -5.856], [-2.087, 10.436, -4.428], [-6.262, 10.436, -4.428], [2.087, 6.262, -4.428], [-2.087, 6.262, -4.428], [-6.262, 8.349, -2.952], [2.087, 4.174, -2.952], [-2.087, 4.174, -2.952], [-2.087, 8.349, -2.952], [0.0, 8.349, -1.476], [-4.174, 8.349, -1.476], [4.174, 4.174, -1.476], [0.0, 4.174, -1.476], [-4.174, 6.262, 0.0], [-4.174, 10.436, 0.0], [0.0, 2.087, 0.0], [0.0, 6.262, 0.0], [2.087, 6.262, 1.476], [-2.087, 6.262, 1.476], [-2.087, 10.436, 1.476], [2.087, 2.087, 1.476], [-2.087, 4.174, 2.952], [-2.087, 8.349, 2.952], [-6.262, 8.349, 2.952], [2.087, 4.174, 2.952], [4.174, 4.174, 4.428], [0.0, 4.174, 4.428], [0.0, 8.349, 4.428], [-4.174, 8.349, 4.428], [0.021, 2.105, 5.946], [-0.004, 6.264, 5.91], [-4.162, 6.242, 5.884], [-4.213, 10.438, 5.929], [-2.08, 10.351, 7.32], [2.08, 2.138, 7.478], [2.082, 6.299, 7.365], [-2.097, 6.276, 7.368], [-6.165, 8.265, 8.759], [-2.081, 4.204, 8.864], [-2.19, 8.297, 8.904], [2.136, 4.356, 9.039], [-3.902, 11.692, 10.178], [-0.065, 8.339, 10.247], [-0.027, 3.853, 10.424], [-4.246, 8.477, 10.503], [2.796, 5.525, 11.504], [0.255, 6.288, 11.995], [-4.035, 6.007, 12.03], [-4.931, 10.516, 12.586], [1.1, 1.238, 12.742], [-1.823, 5.057, 12.934], [-2.862, 9.269, 13.089], [1.046, 3.927, 13.326], [-5.915, 7.434, 13.485], [-0.748, 8.249, 13.758], [-1.434, 2.404, 14.219], [3.778, 3.724, 14.906], [-3.386, 6.446, 15.01], [-0.34, 5.725, 15.48], [1.537, 1.782, 15.466], [-3.717, 9.24, 15.537], [-2.702, 3.93, 16.293], [2.167, 5.092, 16.778], [-5.992, 7.497, 16.526], [-1.271, 8.442, 16.896], [-0.063, 3.016, 17.629], [-5.166, 10.734, 17.928], [-3.392, 6.576, 18.018], [-0.526, 5.663, 18.481], [0.729, 0.525, 18.737], [-2.486, 10.159, 18.96], [-2.75, 3.722, 19.29], [2.033, 4.873, 19.779], [-4.822, 8.196, 19.99], [-1.449, 7.741, 20.316], [-0.106, 2.988, 20.727], [-5.311, 10.791, 21.138], [-3.69, 5.822, 21.131]]}, "structure_relaxed_in_r2scan": {"lattice_angstrom": [[4.174, 4.174, 0.0], [-8.349, 8.349, 0.0], [1.779, 2.047, 37.455]], "species": ["Sn", "Sn", "Sn", "Sn", "Hf", "Hf", "Hf", "P", "Hf", "Hf", "P", "P", "P", "P", "Sn", "Hf", "In", "In", "In", "In", "P", "P", "P", "P", "In", "In", "In", "In", "P", "P", "P", "P", "In", "In", "In", "In", "P", "P", "P", "P", "In", "In", "In", "In", "P", "P", "P", "P", "In", "In", "In", "In", "P", "P", "P", "P", "In", "In", "In", "In", "P", "P", "P", "P", "In", "In", "In", "In", "P", "P", "P", "P", "In", "In", "In", "In", "Hf", "P", "P", "Hf", "P", "Hf", "P", "Hf", "Hf", "Hf", "Sn", "Sn", "Sn", "Sn", "Hf", "Hf", "Hf", "Hf", "Sn", "Sn", "Sn", "Sn", "Hf", "Hf", "Hf", "Hf", "Sn", "Sn", "Sn", "Sn", "Hf", "Hf", "Hf"], "cartesian_positions_angstrom": [[-5.094, 10.898, -15.679], [-4.499, 7.987, -15.522], [-2.48, 3.436, -15.349], [0.386, 2.772, -14.563], [-0.361, 5.592, -14.543], [-2.514, 10.312, -14.233], [-3.465, 5.72, -13.885], [-1.746, 7.81, -13.808], [3.165, 4.306, -13.415], [-5.966, 9.224, -13.27], [-5.08, 6.969, -12.24], [0.772, 5.071, -12.274], [-4.167, 10.625, -12.04], [0.208, 1.771, -11.954], [0.168, 7.643, -11.978], [-2.944, 8.217, -11.662], [-1.816, 5.421, -11.288], [-6.185, 10.38, -10.294], [-1.841, 1.9, -10.299], [-6.353, 6.501, -10.06], [-2.195, 8.304, -9.055], [-1.992, 4.117, -9.005], [2.127, 4.067, -8.79], [-6.268, 8.485, -8.614], [4.132, 4.183, -7.235], [-0.027, 4.202, -7.387], [-0.014, 8.334, -7.599], [-4.068, 8.336, -7.321], [-0.012, 2.137, -5.874], [0.001, 6.316, -5.96], [-4.169, 6.188, -5.954], [-4.166, 10.416, -5.855], [-2.087, 10.436, -4.428], [-6.262, 10.436, -4.428], [2.087, 6.262, -4.428], [-2.087, 6.262, -4.428], [-6.262, 8.349, -2.952], [2.087, 4.174, -2.952], [-2.087, 4.174, -2.952], [-2.087, 8.349, -2.952], [0.0, 8.349, -1.476], [-4.174, 8.349, -1.476], [4.174, 4.174, -1.476], [0.0, 4.174, -1.476], [-4.174, 6.262, 0.0], [-4.174, 10.436, 0.0], [0.0, 2.087, 0.0], [0.0, 6.262, 0.0], [2.087, 6.262, 1.476], [-2.087, 6.262, 1.476], [-2.087, 10.436, 1.476], [2.087, 2.087, 1.476], [-2.087, 4.174, 2.952], [-2.087, 8.349, 2.952], [-6.262, 8.349, 2.952], [2.087, 4.174, 2.952], [4.174, 4.174, 4.428], [0.0, 4.174, 4.428], [0.0, 8.349, 4.428], [-4.174, 8.349, 4.428], [0.039, 2.102, 5.926], [0.019, 6.263, 5.897], [-4.14, 6.244, 5.87], [-4.197, 10.438, 5.914], [-2.056, 10.356, 7.31], [2.094, 2.148, 7.476], [2.106, 6.282, 7.373], [-2.07, 6.252, 7.369], [-6.129, 8.271, 8.741], [-2.023, 4.191, 8.851], [-2.151, 8.297, 8.876], [2.178, 4.321, 9.032], [-3.846, 11.678, 10.168], [-0.013, 8.341, 10.216], [0.01, 3.862, 10.489], [-4.206, 8.505, 10.49], [2.847, 5.483, 11.555], [0.275, 6.343, 12.01], [-4.09, 6.032, 11.986], [-4.958, 10.539, 12.504], [1.048, 1.386, 12.897], [-1.872, 5.146, 12.876], [-2.912, 9.287, 13.088], [1.023, 4.023, 13.367], [-5.987, 7.498, 13.447], [-0.778, 8.275, 13.779], [-1.527, 2.504, 14.236], [3.703, 3.717, 14.837], [-3.472, 6.445, 15.054], [-0.405, 5.729, 15.448], [1.436, 1.827, 15.537], [-3.793, 9.237, 15.496], [-2.78, 3.961, 16.379], [2.095, 5.063, 16.736], [-6.113, 7.535, 16.566], [-1.371, 8.426, 16.894], [-0.15, 3.01, 17.696], [-5.217, 10.733, 17.881], [-3.518, 6.58, 18.058], [-0.611, 5.692, 18.447], [0.632, 0.548, 18.836], [-2.611, 10.15, 18.973], [-2.838, 3.742, 19.396], [1.949, 4.902, 19.741], [-4.97, 8.189, 20.026], [-1.546, 7.716, 20.362], [-0.192, 2.994, 20.773], [-5.436, 10.798, 21.114], [-3.878, 5.831, 21.183]]}}, {"contact_face": "(100)", "contact_strains_percent": [4.6, 4.6], "area_angstrom2": 69.7, "formula": "Hf30In32P36Sn28", "electron_barrier_eV": 0.34, "hole_barrier_eV": 0.99, "interface_energy_J_per_m2": 0.2, "rough_electron_barriers_at_the_semiconductors_upper_and_lower_faces_from_the_field_in_its_middle_eV": [0.29, 0.39], "k_mesh": [4, 4, 1], "largest_force_eV_per_angstrom": 0.076, "relaxation_settled": true, "thickest_mixed_layer_angstrom": 1.7, "contact_atoms": 58, "contact_atoms_over_3.6_angstrom_from_the_semiconductors": 40, "structure_from_the_learned_potential": {"lattice_angstrom": [[8.349, 0.0, 0.0], [0.0, 8.349, 0.0], [1.997, 2.198, 44.089]], "species": ["Hf", "Hf", "Sn", "Hf", "Hf", "Sn", "Sn", "Sn", "Sn", "Hf", "Sn", "Sn", "Sn", "Hf", "Hf", "Hf", "P", "In", "P", "P", "P", "Hf", "In", "In", "In", "P", "P", "P", "P", "In", "In", "In", "In", "P", "P", "P", "P", "In", "In", "In", "In", "P", "P", "P", "P", "In", "In", "In", "In", "P", "P", "P", "P", "In", "In", "In", "In", "P", "P", "P", "P", "In", "In", "In", "In", "P", "P", "P", "P", "In", "In", "In", "In", "P", "P", "P", "P", "In", "In", "In", "In", "Hf", "P", "P", "P", "P", "Hf", "Hf", "Sn", "Hf", "Sn", "Sn", "Hf", "Sn", "Sn", "Hf", "Hf", "Sn", "Sn", "Hf", "Sn", "Hf", "Hf", "Hf", "Sn", "Sn", "Sn", "Sn", "Hf", "Hf", "Hf", "Hf", "Sn", "Sn", "Sn", "Sn", "Hf", "Hf", "Hf", "Hf", "Sn", "Sn", "Sn", "Sn", "Hf", "Hf"], "cartesian_positions_angstrom": [[1.698, 4.492, -17.249], [5.93, 0.356, -17.24], [7.187, 3.431, -17.007], [0.873, 1.301, -16.456], [5.021, 5.491, -16.549], [3.029, 7.648, -17.149], [3.954, 2.59, -16.63], [8.184, 6.806, -16.435], [2.711, 5.778, -14.651], [8.187, 4.736, -14.4], [6.873, 1.463, -14.492], [6.076, 6.816, -14.136], [2.051, 2.752, -14.175], [3.96, 0.468, -14.55], [5.017, 3.779, -13.861], [0.802, 7.877, -13.565], [3.045, 8.046, -12.351], [8.128, 2.835, -12.144], [0.061, 5.994, -11.945], [4.256, 5.03, -11.716], [4.257, 2.804, -11.58], [2.203, 6.342, -10.701], [6.318, 6.032, -10.369], [2.028, 2.158, -10.347], [6.286, 2.095, -10.143], [2.056, 8.314, -8.973], [6.215, 8.215, -8.942], [2.077, 4.362, -8.916], [6.328, 4.148, -8.649], [4.122, 4.186, -7.374], [4.124, 8.324, -7.421], [0.107, 4.19, -7.305], [-0.013, 8.32, -7.436], [4.166, 6.27, -5.901], [4.167, 2.068, -5.934], [0.008, 6.29, -5.883], [0.012, 2.05, -5.921], [6.262, 2.087, -4.428], [6.262, 6.262, -4.428], [2.087, 2.087, -4.428], [2.087, 6.262, -4.428], [6.262, 4.174, -2.952], [6.262, 0.0, -2.952], [2.087, 4.174, -2.952], [2.087, 0.0, -2.952], [0.0, 8.349, -1.476], [0.0, 4.174, -1.476], [4.174, 8.349, -1.476], [4.174, 4.174, -1.476], [0.0, 2.087, 0.0], [0.0, 6.262, 0.0], [4.174, 2.087, 0.0], [4.174, 6.262, 0.0], [2.087, 6.262, 1.476], [2.087, 2.087, 1.476], [6.262, 6.262, 1.476], [6.262, 2.087, 1.476], [2.087, 0.0, 2.952], [2.087, 4.174, 2.952], [6.262, 0.0, 2.952], [6.262, 4.174, 2.952], [4.174, 4.174, 4.428], [4.174, 8.349, 4.428], [0.0, 4.174, 4.428], [0.0, 0.0, 4.428], [4.199, 6.268, 5.89], [4.18, 2.079, 5.909], [0.024, 6.251, 5.928], [-0.056, 2.097, 5.919], [6.225, 2.089, 7.453], [6.263, 6.309, 7.382], [2.059, 2.062, 7.324], [2.14, 6.235, 7.386], [2.027, -0.006, 8.805], [6.063, 4.25, 8.89], [2.363, 4.103, 8.84], [6.313, 8.344, 8.935], [8.349, 4.202, 9.775], [4.12, 0.062, 10.238], [0.067, 8.274, 10.469], [5.723, 4.593, 11.56], [2.403, 3.89, 11.427], [3.709, 6.153, 11.506], [8.436, 2.266, 11.606], [4.208, 2.102, 11.893], [0.209, 6.039, 11.842], [6.434, 2.26, 13.352], [2.192, 6.445, 13.5], [5.236, 7.62, 13.739], [7.2, 5.464, 14.178], [1.051, 3.466, 13.986], [0.122, 0.084, 14.316], [3.094, 1.323, 14.202], [4.277, 4.203, 14.477], [5.206, 1.35, 16.197], [3.928, 6.591, 16.222], [8.039, 2.38, 16.252], [1.021, 5.545, 16.256], [1.9, 0.423, 16.856], [7.13, 7.5, 16.963], [6.148, 4.642, 16.911], [2.935, 3.283, 17.015], [1.963, 6.512, 18.849], [6.125, 2.331, 18.824], [4.847, 7.732, 18.99], [0.666, 3.554, 18.998], [-0.172, 0.178, 19.536], [4.01, 4.358, 19.535], [6.974, 5.666, 19.656], [2.784, 1.47, 19.646], [7.944, 2.445, 21.525], [3.768, 6.62, 21.526], [0.865, 5.592, 21.638], [5.033, 1.415, 21.611], [1.786, 0.49, 22.242], [5.941, 4.657, 22.212], [6.983, 7.58, 22.285], [2.818, 3.399, 22.298], [1.847, 6.601, 24.251], [6.033, 2.427, 24.196], [4.725, 7.792, 24.284], [0.569, 3.616, 24.275], [-0.23, 0.326, 24.803], [3.914, 4.464, 24.836], [6.947, 5.786, 24.937], [2.73, 1.593, 25.022]]}, "structure_relaxed_in_r2scan": {"lattice_angstrom": [[8.349, 0.0, 0.0], [0.0, 8.349, 0.0], [2.061, 2.283, 44.22]], "species": ["Hf", "Hf", "Sn", "Hf", "Hf", "Sn", "Sn", "Sn", "Sn", "Hf", "Sn", "Sn", "Sn", "Hf", "Hf", "Hf", "P", "In", "P", "P", "P", "Hf", "In", "In", "In", "P", "P", "P", "P", "In", "In", "In", "In", "P", "P", "P", "P", "In", "In", "In", "In", "P", "P", "P", "P", "In", "In", "In", "In", "P", "P", "P", "P", "In", "In", "In", "In", "P", "P", "P", "P", "In", "In", "In", "In", "P", "P", "P", "P", "In", "In", "In", "In", "P", "P", "P", "P", "In", "In", "In", "In", "Hf", "P", "P", "P", "P", "Hf", "Hf", "Sn", "Hf", "Sn", "Sn", "Hf", "Sn", "Sn", "Hf", "Hf", "Sn", "Sn", "Hf", "Sn", "Hf", "Hf", "Hf", "Sn", "Sn", "Sn", "Sn", "Hf", "Hf", "Hf", "Hf", "Sn", "Sn", "Sn", "Sn", "Hf", "Hf", "Hf", "Hf", "Sn", "Sn", "Sn", "Sn", "Hf", "Hf"], "cartesian_positions_angstrom": [[1.677, 4.467, -17.342], [5.923, 0.332, -17.314], [7.179, 3.389, -17.042], [0.865, 1.26, -16.405], [4.999, 5.441, -16.516], [3.024, 7.624, -17.209], [3.901, 2.571, -16.617], [8.143, 6.774, -16.481], [2.687, 5.685, -14.703], [8.19, 4.74, -14.438], [6.816, 1.39, -14.502], [6.073, 6.794, -14.142], [2.083, 2.716, -14.14], [3.933, 0.435, -14.623], [4.998, 3.761, -13.836], [0.736, 7.829, -13.62], [2.993, 8.013, -12.431], [8.094, 2.876, -12.185], [0.061, 5.905, -11.938], [4.275, 5.094, -11.665], [4.259, 2.885, -11.537], [2.174, 6.364, -10.704], [6.335, 6.063, -10.339], [2.022, 2.157, -10.374], [6.304, 2.138, -10.133], [2.067, 8.327, -8.965], [6.229, 8.249, -8.936], [2.08, 4.368, -8.926], [6.345, 4.176, -8.63], [4.122, 4.196, -7.387], [4.134, 8.34, -7.417], [0.13, 4.202, -7.302], [-0.006, 8.331, -7.434], [4.166, 6.277, -5.898], [4.168, 2.083, -5.928], [0.008, 6.301, -5.876], [0.014, 2.059, -5.915], [6.262, 2.087, -4.428], [6.262, 6.262, -4.428], [2.087, 2.087, -4.428], [2.087, 6.262, -4.428], [6.262, 4.174, -2.952], [6.262, 0.0, -2.952], [2.087, 4.174, -2.952], [2.087, 0.0, -2.952], [0.0, 8.349, -1.476], [0.0, 4.174, -1.476], [4.174, 8.349, -1.476], [4.174, 4.174, -1.476], [0.0, 2.087, 0.0], [0.0, 6.262, 0.0], [4.174, 2.087, 0.0], [4.174, 6.262, 0.0], [2.087, 6.262, 1.476], [2.087, 2.087, 1.476], [6.262, 6.262, 1.476], [6.262, 2.087, 1.476], [2.087, 0.0, 2.952], [2.087, 4.174, 2.952], [6.262, 0.0, 2.952], [6.262, 4.174, 2.952], [4.174, 4.174, 4.428], [4.174, 8.349, 4.428], [0.0, 4.174, 4.428], [0.0, 0.0, 4.428], [4.189, 6.272, 5.879], [4.182, 2.081, 5.9], [0.013, 6.255, 5.923], [-0.058, 2.099, 5.911], [6.226, 2.093, 7.453], [6.25, 6.311, 7.38], [2.061, 2.082, 7.32], [2.133, 6.239, 7.378], [2.047, 0.009, 8.785], [6.005, 4.252, 8.883], [2.353, 4.125, 8.835], [6.328, 8.347, 8.925], [8.325, 4.18, 9.703], [4.134, 0.063, 10.219], [0.1, 8.285, 10.454], [5.743, 4.563, 11.558], [2.373, 3.921, 11.448], [3.72, 6.164, 11.482], [8.328, 2.295, 11.561], [4.141, 2.103, 11.89], [0.205, 6.004, 11.794], [6.368, 2.252, 13.367], [2.122, 6.454, 13.487], [5.193, 7.612, 13.705], [7.2, 5.489, 14.175], [0.995, 3.424, 13.944], [0.072, 0.088, 14.352], [3.072, 1.352, 14.244], [4.218, 4.213, 14.504], [5.236, 1.29, 16.171], [3.917, 6.595, 16.165], [8.027, 2.353, 16.237], [1.05, 5.486, 16.223], [1.918, 0.423, 16.891], [7.158, 7.462, 17.018], [6.193, 4.653, 16.938], [2.952, 3.252, 17.078], [1.955, 6.487, 18.833], [6.099, 2.306, 18.821], [4.812, 7.687, 18.929], [0.633, 3.515, 18.988], [-0.177, 0.163, 19.581], [3.997, 4.331, 19.608], [6.967, 5.653, 19.735], [2.78, 1.43, 19.724], [7.949, 2.473, 21.552], [3.782, 6.658, 21.523], [0.911, 5.594, 21.624], [5.071, 1.407, 21.629], [1.798, 0.531, 22.369], [5.962, 4.709, 22.35], [7.055, 7.594, 22.378], [2.877, 3.413, 22.382], [1.877, 6.557, 24.264], [6.069, 2.403, 24.225], [4.733, 7.719, 24.264], [0.566, 3.566, 24.276], [-0.198, 0.279, 24.959], [3.935, 4.423, 24.976], [7.002, 5.782, 25.07], [2.79, 1.586, 25.121]]}}], "notes_on_the_results": {"notes": ["in cells 1, 2, 3 and 4 the two interfaces together are rich in the semiconductor's anions, as the search could choose among a face's endings and add atoms; a real contact with fewer to draw on could have another barrier", "in cells 2 and 4 part of the thin contact has sheared or left its crystal's sites, and the interface energy includes what that gained", "at electron barriers under 0.09 eV the Fermi level is inside r²SCAN's own conduction band, whose electrons may hold the barrier up", "in all of its cells the two crystals have mixed, so the interface isn't abrupt: the barrier there is that of the mixed layer found, and not of the contact's own crystal and face, and the interface energy includes the heat of that reaction, as far as this thin cell and short search let it go", "the search could add or remove atoms at the chemical potentials given, as if from a reservoir, and the interface energy includes what that gained; had the two crystals been their only source, with pure elements left over, the same cells would give 0.52 J/m², or less if those elements reacted in turn"]}, "run_times": ["structure search with the learned potential PET-MAD, 6 runs (109 to 126 atoms): 363 to 617 s each on 16 vCPUs (AMD EPYC, Intel Xeon).", "r²SCAN relaxation in our DFT code, 3 runs (109 to 126 atoms): 188 to 235 s each on 16 vCPUs (AMD EPYC).", "r²SCAN single point in our DFT code (115 atoms): 563 s on 16 vCPUs (Intel Xeon).", "r²SCAN single point in our DFT code, 2 runs (109 to 126 atoms): 134 to 316 s each on 16 vCPUs (AMD EPYC).", "structure search with the learned potential PET-MAD (123 atoms): 957 s on 16 vCPUs (AMD EPYC).", "r²SCAN relaxation of a contact's cell in our DFT code (123 atoms): 114 s on 16 vCPUs (AMD EPYC).", "r²SCAN single point of a contact's cell in our DFT code (123 atoms): 150 s on 32 vCPUs (AMD EPYC).", "r²SCAN single point of the bulk semiconductor in our DFT code (2 atoms): 3 s on 16 vCPUs (AMD EPYC).", "r²SCAN single points of the bulk references in our DFT code, 5 runs (1 to 8 atoms): 4 to 19 s each on 8 vCPUs (AMD EPYC, Intel Xeon).", "r²SCAN single points of the bulk references in our DFT code (2 atoms): 6 s on 16 vCPUs (AMD EPYC)."]}